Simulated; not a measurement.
{"formula": "SrEuAg2Sb2", "space_group": "P-3m1", "property": "relaxed structure and formation energy", "method": {"name": "r²SCAN+rVV10", "program": "dft"}, "notes": ["A learned potential took the relaxation's first steps, and DFT finished it. No distortion of lower symmetry was looked for, except any that an order of spins or orbitals brings, so the crystal may be unstable against one.", "The values with spin–orbit coupling rest on a further run, with no atom moved and the spins started along c. All the others leave it out.", "The hull is built from a list of measured and predicted phases of these elements, in the same method. Most of those were relaxed by a learned potential and then loosely by DFT, which in a few left the potential's cell as it was.", "In our tests the cohesive energies of 22 transition metals missed by 0.4 eV per atom on average, and a compound carries its elements' errors in proportion.", "The states at the Fermi level are averaged over about 0.1 eV.", "Our list of phases has no other structure of this formula, so none was compared.", "r²SCAN can make the volume of a compound of divalent Eu 5% too small."], "caution": "Some of these results are doubtful; see the notes after them.", "structure": {"cell": {"a": 4.751, "c": 8.368}, "sites": [["Sr", "1a", 0, 0, 0], ["Eu", "1b", 0, 0, 0.5], ["Ag", "2d", "1/3", "2/3", 0.2623], ["Sb", "2d", "1/3", "2/3", 0.7437]], "relaxed_in": "r²SCAN+rVV10", "before_relaxation": {"source": "a calculated one from the Open Quantum Materials Database", "space_group": "P-3m1", "cell": {"a": 4.774, "c": 8.378}, "sites": [["Sr", "1a", 0, 0, 0], ["Eu", "1b", 0, 0, 0.5], ["Ag", "2d", "1/3", "2/3", 0.2644], ["Sb", "2d", "1/3", "2/3", 0.7421]]}}, "values": {"formation_energy_eV_per_atom": -0.862, "energy_above_hull_meV_per_atom": 2, "cohesive_energy_eV_per_atom": 3.57, "band_gap_eV": 0.0, "states_at_fermi_level_per_eV_per_atom": 0.09, "unenhanced_sommerfeld_coefficient_mJ_per_K2_per_mol_of_atoms": 0.22, "density_g_per_cm3": 7.1, "volume_Å3_per_atom": 27.26, "magnetic_order": "antiferromagnetic", "kind_of_order_is_decided_in_this_method": false, "net_moment_μB_per_formula_unit": 0.0, "formation_energy_with_spin_orbit_eV_per_atom": -0.861, "band_gap_with_spin_orbit_eV": 0.0, "states_at_fermi_level_with_spin_orbit_per_eV_per_atom": null, "dimensions_of_bonding": 3, "is_polar": false, "nearest_neighbours_Å": {"Ag–Sb": 2.74, "Eu–Ag": 3.39, "Sr–Sb": 3.48}, "neighbours": {"Sr": "6 Sb at 3.48 Å and 6 Ag at 3.51 Å", "Eu": "6 Ag at 3.39 Å and 6 Sb at 3.42 Å", "Ag": "3 Sb at 2.74 Å, 3 Eu at 3.39 Å and 3 Sr at 3.51 Å", "Sb": "3 Ag at 2.74 Å, 3 Eu at 3.42 Å and 3 Sr at 3.48 Å"}, "lowest_mixture_of_other_formulas": [{"formula": "EuAgSb", "space_group": "P6_3/mmc", "share_of_atoms": 0.5, "formation_energy_eV_per_atom": -0.856, "structure_is_from": "the Materials Project"}, {"formula": "SrAgSb", "space_group": "P6_3/mmc", "share_of_atoms": 0.5, "formation_energy_eV_per_atom": -0.87, "structure_is_by_analogy": true}], "energy_above_that_mixture_meV_per_atom": 2}, "notes_on_the_results": {"notes": ["The formation energy is relative to fcc Sr (ferromagnetic in r²SCAN+rVV10, unlike the real metal; the moments lower that metal by about 8 meV per Sr atom), distorted bcc Eu (antiferromagnetic in r²SCAN+rVV10), fcc Ag and rhombohedral Sb.", "The magnetic order is undecided, since the lowest states are too close to rank with confidence.", "It has no gap, as the valence and conduction bands overlap, by at least 0.31 eV. r²SCAN puts europium's filled 4f states too high, which often closes a gap. In that functional the crystal's electrons nearly fill whole bands, so the real one may well be a semiconductor.", "With spin–orbit coupling it has no gap, as the valence and conduction bands overlap by at least 0.38 eV. Without it there is none, as they overlap by at least 0.31 eV. The two overlaps come from different k-points, so a change in them needn't all be the coupling's.", "r²SCAN+rVV10 can choose the wrong magnetic order in a metal."], "on_the_method": {"known_error": "On compounds with a large volume per atom in our tests, it missed measured formation enthalpies by 0.06 eV per atom and volumes by 1.7% on average. Its competing phases and elements may have used any of our builds. Put on one zero, their energies agreed within 0.13 meV per atom in nine of ten, but about one magnetic run in fifty ended in another state."}}, "run_times": {"relaxation_and_ground_state": ["The learned potential PET-OMat, first guess at the structure, which DFT may not use (6 atoms): 15 s on 4 vCPUs (AMD EPYC).", "r²SCAN+rVV10 single point, 3 runs (6 atoms, spin-polarised): from 7 s (75 k-points) to 17 s (288 k-points, light settings) on 4 vCPUs (Intel Xeon), summing to 39 s.", "r²SCAN+rVV10 single point, 5 runs (spin-polarised): from 11 s to 17 s (both of those: 12 atoms, 144 k-points, light settings) on 16 vCPUs, summing to 70 s.", "r²SCAN+rVV10 relaxation (6 atoms, 288 k-points, spin-polarised, 5 steps): 16 s on 16 vCPUs (Intel Xeon).", "r²SCAN+rVV10 single point with band energies, 2 runs (12 atoms, 324 k-points, spin-polarised): 21 s (bands at 11 k-points) and 46 s (bands at 95 k-points) on 16 vCPUs (Intel Xeon).", "r²SCAN+rVV10 single point with density of states (12 atoms, 72 k-points, 576-point k-mesh for the density of states, spin-polarised): 32 s on 16 vCPUs (Intel Xeon).", "r²SCAN+rVV10+SOC single point with density of states (12 atoms, 72 k-points, 576-point k-mesh for the density of states): 87 s on 16 vCPUs (Intel Xeon).", "r²SCAN+rVV10+SOC single point with band energies (12 atoms, 72 k-points, bands at 10 k-points): 33 s on 16 vCPUs (Intel Xeon).", "Together these used 85 vCPU-minutes."]}}